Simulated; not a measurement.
{"formula": "LaNi2SnSb", "space_group": "P4/nmm", "property": "band gap", "method": {"name": "HSE06, without phonons or spin–orbit coupling, but for the values that name the coupling", "program": "dft", "known_error": "In our tests HSE06 closed several narrow gaps, of up to 0.3 eV, and an optical one of 0.75 eV. A zero can also be false where the real crystal has a lower symmetry."}, "values": {"band_gap_eV": 0.0, "band_gap_with_spin_orbit_eV": 0.0}, "structure": {"origin_choice": 2, "cell": {"a": 4.42, "c": 10.278}, "sites": [["La", "2c", 0.25, 0.25, 0.2397], ["Ni", "2a", 0.75, 0.25, 0], ["Ni", "2c", 0.25, 0.25, 0.6293], ["Sn", "2b", 0.75, 0.25, 0.5], ["Sb", "2c", 0.25, 0.25, 0.8742]], "relaxed_in": "r²SCAN", "starting_structure": "a calculated one from the Open Quantum Materials Database"}, "ground_state": {"method": "r²SCAN", "program": "dft", "energy_above_hull_meV_per_atom": 8, "band_gap_eV": 0.0, "band_gap_with_spin_orbit_eV": 0.0, "magnetic_order": "none"}, "notes_on_the_results": {"notes": ["When HSE06 is made self-consistent with spin–orbit coupling, there is still no gap."]}, "run_times": {"this_property": ["HSE06 single point with band energies (10 atoms, 72 k-points, bands at 7 k-points): 29 s on 16 vCPUs (AMD EPYC).", "r²SCAN+SOC single point with band energies (10 atoms, 128 k-points, with a search for the band edges over many further k-points): 30 s on 16 vCPUs (AMD EPYC).", "HSE06+SOC single point with band energies (10 atoms, 72 k-points, bands at 2 k-points): 2.6 min on 32 vCPUs (AMD EPYC).", "Together these used 1.7 vCPU-hours."]}}